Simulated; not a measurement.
{"formula": "SrPdF6", "space_group": "R-3", "property": "Seebeck coefficient against doping and temperature", "of": {"carriers": "holes"}, "method": {"name": "Boltzmann equation at a constant relaxation time, on r²SCAN's bands with spin–orbit coupling", "program": "The DFT code and BoltzTraP2 26.3.1", "known_error": "In our only tests with gaps over 1 eV in r²SCAN, on three oxides and TiCoSb, whose gaps reach 2.2 eV, it fell short of all 14 measured coefficients, typically by a third."}, "notes": ["BoltzTraP2 interpolated the bands from 60 k-points that symmetry leaves distinct, and misses further points near the edges by about 1 meV.", "Each mass is that of one parabolic band with as many holes and the same conductivity or Seebeck coefficient.", "The values without an axis are for grains of all orientations side by side.", "While one sign of carrier conducts, the coefficient depends on how the relaxation time changes with energy, and not on its length. The second set of values has scattering in proportion to the density of states, which in doped crystals missed measurements by more, nearly always falling short, and sometimes had the wrong sign.", "Doping only moves the Fermi level in the static crystal's bands, which is crude at 10²¹ per cm³. Phonon drag and polarons are left out, and whether the crystal can be so doped or so heated isn't calculated.", "The remaining notes are on the crystal's structure and ground state.", "In our tests on compounds of Rh, Ir, Pd, Pt or Au with oxygen or a halogen, the gap in r²SCAN was typically 30 to 50% narrower than HSE06's, which may itself be too wide."], "caution": "Some of these results are doubtful; see the notes after them.", "structure": {"cell": {"a": 5.281, "c": 15.099}, "sites": [["Sr", "3a", 0, 0, 0], ["Pd", "3b", 0, 0, 0.5], ["F", "18f", 0.0352, 0.3088, 0.4254]], "relaxed_in": "r²SCAN", "starting_structure": "a calculated one, made by putting other elements into a structure from the Materials Project or the Crystallography Open Database and relaxing it with the learned potential PET-OMat"}, "values": {"net_doping_per_cm3": [1e+18, 1e+19, 1e+20, 1e+21], "seebeck_coefficient_microvolt_per_K": {"300 K": [816, 618, 420, 222], "600 K": [856, 658, 459, 260], "900 K": [882, 684, 485, 286]}, "seebeck_coefficient_with_scattering_by_density_of_states_microvolt_per_K": {"300 K": [798, 599, 402, 218], "600 K": [884, 685, 487, 291], "900 K": [902, 704, 505, 306]}, "seebeck_coefficient_by_axis_microvolt_per_K": {"a": {"300 K": [816, 618, 420, 222], "600 K": [855, 656, 458, 258], "900 K": [880, 682, 483, 284]}, "c": {"300 K": [815, 617, 419, 222], "600 K": [860, 661, 463, 264], "900 K": [886, 688, 489, 290]}}, "conductivity_over_relaxation_time_1e18_per_ohm_m_s": {"300 K": [0.0021, 0.021, 0.2, 1.9], "600 K": [0.0012, 0.012, 0.12, 1.2], "900 K": [0.00092, 0.0092, 0.092, 0.89]}, "conductivity_over_relaxation_time_by_axis_1e18_per_ohm_m_s": {"a": {"300 K": [0.0021, 0.021, 0.21, 1.9], "600 K": [0.0013, 0.013, 0.13, 1.2], "900 K": [0.00094, 0.0094, 0.094, 0.9]}, "c": {"300 K": [0.0019, 0.019, 0.19, 1.8], "600 K": [0.0012, 0.012, 0.12, 1.1], "900 K": [0.00089, 0.0089, 0.089, 0.86]}}, "fermi_level_below_the_valence_band_top_eV": {"300 K": [-0.2, -0.14, -0.08, -0.02], "600 K": [-0.44, -0.32, -0.21, -0.08], "900 K": [-0.7, -0.52, -0.34, -0.16]}, "conductivity_mass_in_electron_masses": {"300 K": [14, 14, 14, 15], "600 K": [23, 23, 23, 24], "900 K": [30, 31, 31, 32]}, "seebeck_mass_in_electron_masses": {"300 K": [12, 12, 12, 12], "600 K": [8.3, 8.3, 8.3, 7.9], "900 K": [6.8, 6.8, 6.7, 6.5]}, "highest_power_factor_over_relaxation_time_1e10_W_per_m_K2_s": {"300 K": 9.3, "600 K": 7.9, "900 K": 7.3}, "doping_at_that_power_factor_per_cm3": {"300 K": 1e+21, "600 K": 1e+21, "900 K": 1e+21}, "seebeck_coefficient_at_that_power_factor_microvolt_per_K": {"300 K": 222, "600 K": 260, "900 K": 286}, "gap_of_these_bands_eV": 2.69}, "ground_state": {"method": "r²SCAN", "program": "dft", "energy_above_hull_meV_per_atom": 37, "magnetic_order": "none"}, "notes_on_the_results": {"notes": ["The holes are so heavy that they may hop rather than move in bands, which the calculation assumes.", "The bands have a gap of 2.69 eV, against a gap of 2.72 eV without spin–orbit coupling.", "Within 0.3 eV of their top, the valence bands have maxima at the zone-boundary point k = (0.5, 0, 0.5) (3 valleys), at a point near k = (0.4, 0.01, 1.18) (6 valleys, 0.21 eV lower) and at the zone-boundary point k = (0, 0, 1.5) (one valley, 0.29 eV lower). Here k is in the reciprocal axes of the conventional cell. Valleys with a barrier of under 15 meV between them count as one.", "The highest power factor is sought among the dopings of 10¹⁷ to 10²¹ per cm³ that give the coefficient the carriers' own sign, and leave the Fermi level within 0.5 eV of the gap. At 300, 600 and 900 K it is still rising at one of those limits.", "The remaining notes are on the crystal's structure and ground state.", "The crystal lies 37 meV per atom above another structure of this formula, one built by analogy with a form of BaIrF₆, in space group R-3 too but with its atoms arranged differently."]}, "run_times": {"this_property": ["r²SCAN+SOC single point with band energies, 2 runs (8 atoms, 98 k-points): 12 s (bands at 40 k-points) and 13 s (bands at 60 k-points) on 16 vCPUs (Intel Xeon).", "BoltzTraP2, band interpolation and Boltzmann transport (8 atoms, 5 bands, 60 irreducible k-points): 6 s on 4 vCPUs (AMD EPYC).", "BoltzTraP2, band interpolation and search for valleys (8 atoms, 5 bands, 60 irreducible k-points): 3 s on 4 vCPUs (AMD EPYC).", "Together these used 7.3 vCPU-minutes."]}}